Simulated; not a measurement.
{"formula": "U2Ni21B6", "space_group": "Fm-3m", "property": "plasma frequency and Fermi velocity", "method": {"name": "r²SCAN", "program": "The DFT code and BoltzTraP2 26.3.1", "known_error": "In our tests on 28 metals, its plasma frequencies missed the measured ones by 13% in the median and were mostly too high, most of all in the magnets Fe and FeSn, at 1.7 and 2.6 times the measured."}, "notes": ["BoltzTraP2 interpolated the bands from 455 irreducible k-points. The sums over the Fermi surface are at 300 K, without spin–orbit coupling. The plasma frequency is Drude's, unscreened. All electrons are taken to have one mean free path λ, which isn't calculated. Correlations that make electrons heavier are left out.", "In reality an actinide's 5f bands are much changed by spin–orbit coupling and by correlation, which are left out, so these figures are only a rough guide wherever those bands reach the Fermi level.", "These are the figures of the magnetic order that is given, and can change much with that order.", "The remaining notes are on the crystal's structure and ground state.", "A partly filled 5f shell has several states in r²SCAN, and a calculation can end in one that is up to 0.1 eV per atom above the lowest, with another gap and another ranking of the magnetic orders. In our tests, r²SCAN's volumes for metals with moments on uranium ran from 4% too small to 7% too large.", "DFT can miss strong correlation in the 5f bands of uranium, so the real states at the Fermi level may be quite different."], "caution": "The crystal's structure or ground state is in some doubt; see the notes after the results.", "structure": {"cell": {"a": 10.548}, "sites": [["U", "8c", 0.25, 0.25, 0.25], ["Ni", "4a", 0, 0, 0], ["Ni", "32f", 0.3852, 0.3852, 0.3852], ["Ni", "48h", 0, 0.1702, 0.1702], ["B", "24e", 0.2655, 0, 0]], "relaxed_in": "r²SCAN", "starting_structure": "a measured one from the Crystallography Open Database"}, "values": {"plasma_frequency_eV": 2.4, "rms_fermi_velocity_1e5_m_per_s": 1.66, "resistivity_times_mean_free_path_1e-16_ohm_m2": 17.0, "spin_polarisation_of_current_percent": -8}, "ground_state": {"method": "r²SCAN", "program": "dft", "energy_above_hull_meV_per_atom": 0, "magnetic_order": "ferromagnetic", "kind_of_order_is_decided_in_this_method": false}, "notes_on_the_results": {"notes": ["The mean plasma frequency is 1.62 eV for the majority spin and 1.77 eV for the minority spin, which add in squares. In these sums the two spins have 0.44 and 0.37 states per eV and atom, with root-mean-square velocities of 1.53 and 1.81 × 10⁵ m/s. With one relaxation time, the current's spin polarisation is 8%, in favour of the minority spin.", "The remaining notes are on the crystal's structure and ground state.", "The ground state's moments on uranium are the spins alone, without the orbital moments that spin–orbit coupling brings. The real moments on uranium, and their order, may be quite different, and in many such metals they vanish.", "The magnetic order is undecided, since the lowest states are too close to rank with confidence. DFT often gives a metal weak moments that the real one lacks, so this one's may not be real.", "The moments vanish in a run with spin–orbit coupling, so the magnetic order that is given may exist only without it."]}, "run_times": {"this_property": ["r²SCAN single point with band energies, 15 runs (29 atoms, 8×8×8 k-mesh, spin-polarised): from 31 s (bands at 20 k-points) to 2.6 min (bands at 152 k-points) on 16 vCPUs, summing to 22 min.", "BoltzTraP2, band interpolation and Boltzmann transport, 5 runs (29 atoms): from 6 s (26 bands, 20 irreducible k-points) to 16 s (28 bands, 455 irreducible k-points) on 4 vCPUs (AMD EPYC), summing to 47 s.", "Together these used 6.0 vCPU-hours."]}}